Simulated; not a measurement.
{"formula": "Sm10S19", "space_group": "P4_2/n", "property": "refractive index and optical absorption", "method": {"name": "r²SCAN by independent particles, moved to HSE06's gap, without excitons, local fields, phonons or spin–orbit coupling", "program": "our DFT code", "known_error": "We have no test with 4f electrons held in the core, and in our tests on 54 other crystals with direct gaps over 1.2 eV, it missed the refractive index measured below the gap by 3% on average."}, "notes": ["Local fields, which are strong in a molecule or a molecular ion, would lower the index most along its bonds, and can halve the birefringence. The 4f electrons of Sm are held in the core, so every transition from or to them is missing, and the real crystal can absorb light below these onsets.", "The onsets share the error of HSE06's gap. In our tests on six semiconductors with 4f electrons in the core, HSE06's gap was narrower than the measured one, mostly an edge of absorption, by 0.35 eV on average and by up to 0.6.", "The remaining notes are on the crystal's structure and ground state.", "Sm is calculated as trivalent, with its 4f electrons held in the core, so their moment and levels are left out. Its PAW file is pslibrary's, regenerated with an added f projector that was set by agreement with VASP.", "Sm's empty 4f level may really lie below the conduction band, and narrow the gap."], "caution": "Some of these results are doubtful; see the notes after them.", "structure": {"origin_choice": 2, "cell": {"a": 8.839, "c": 16.031}, "sites": [["Sm", "4e", 0.75, 0.25, 0.1147], ["Sm", "8g", 0.0409, 0.1517, 0.3778], ["Sm", "8g", 0.0551, 0.1454, 0.8968], ["S", "2a", 0.25, 0.25, 0.25], ["S", "4e", 0.75, 0.25, 0.4346], ["S", "8g", 0.0297, 0.6962, 0.2507], ["S", "8g", 0.0488, 0.1518, 0.0731], ["S", "8g", 0.0534, 0.1485, 0.5619], ["S", "8g", 0.0755, 0.6131, 0.75]], "relaxed_in": "r²SCAN", "starting_structure": "a measured one from the Crystallography Open Database"}, "values": {"refractive_index_at_long_wavelengths": 2.8, "electronic_permittivity": 7.84, "refractive_index_at_589_nm": 3.11, "refractive_index_at_589_nm_by_polarisation": {"across c": 3.23, "along c": 2.85}, "birefringence_at_long_wavelengths": 0.23, "birefringence_at_589_nm": 0.376, "abbe_number": null, "onset_of_direct_absorption_at_1_per_μm_eV": 2.34, "onset_above_band_gap_eV": 1.16, "onset_of_direct_absorption_at_10_per_μm_eV": 2.68, "direct_absorption_at_589_nm_per_μm": 0.21, "efficiency_of_an_ideal_solar_cell_0.5_μm_thick_by_direct_absorption_percent": 8.2}, "ground_state": {"method": "r²SCAN", "program": "our DFT code", "energy_above_hull_meV_per_atom": 0, "magnetic_order_without_4f_moments": "none"}, "notes_on_the_results": {"notes": ["Every transition is moved up by 0.44 eV, which makes the least direct gap 1.18 eV, as in HSE06. That is also its band gap.", "The transition across r²SCAN's least direct gap, at Γ, is forbidden or nearly so: its Kane energy 2|p|²/m is under 0.01 eV. The first transition at that point whose mean Kane energy is 1 eV or more lies 1.57 eV higher.", "Direct absorption that is under 1 per μm, but can still matter in a thick piece, begins at the least direct gap of 1.18 eV.", "The polarisations' onsets lie close together: their spread, from where one reaches 1 per μm to where all do, is 0.01 eV.", "Up to 8 eV, the mean ε₂, smoothed by 0.1 eV, has a peak of 11 at 5.6 eV.", "Light of 589 nm lies above the direct gap, so the index there is the real part of a complex one, which we haven't tested and which can change fast with the wavelength. The mean index rises by 0.4060 from 656 to 486 nm, for an Abbe number of 5.2, which doesn't count, since the crystal absorbs at or near those wavelengths.", "Sunlight (AM1.5G) offers 41.0 mA/cm² above the band gap of 1.18 eV, of which a film 500 nm thick on a mirror, with no reflection at its front, absorbs 10.5. With only the radiative loss of a perfect absorber with that gap, a film's efficiency would be 8.2%.", "The remaining notes are on the crystal's structure and ground state.", "At its size, the gap in r²SCAN is typically 20 to 40% too narrow, by our tests, and can be under half the real one."]}, "run_times": {"this_property": ["Our DFT code, HSE06 single point with band energies (58 atoms, 4 k-points, bands at 2 k-points): 6.3 min on 32 vCPUs (Intel Xeon).", "Our DFT code, r²SCAN single point with independent-particle optics (58 atoms, 36 k-points, 18-point k-mesh for the optics, 558 bands, k·p interpolation between the k-points): 4.6 min on 16 vCPUs (Intel Xeon).", "Our DFT code, r²SCAN single point with independent-particle optics (58 atoms, 36 k-points, 1 k-point for the optics, 182 empty bands): 1.9 min on 16 vCPUs (Intel Xeon).", "Together these used 5.1 vCPU-hours."]}}